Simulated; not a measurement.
{"conductor": "Rh (fcc)", "boundary": "Σ5 (210)[001] symmetric tilt boundary", "disorientation_deg": 36.9, "guest": "Sn", "series": ["The resistance that guests add to the Σ5 (210)[001] symmetric tilt boundary of Rh (fcc)", "The resistance that Sn adds to conductors' grain boundaries"], "method": "Landauer transmission at zero bias between two semi-infinite perfect crystals, from plane-wave PAW DFT in our DFT code, in r²SCAN, PBEsol and LAK (the meta-GGA of Lebeda, Aschebrock and Kümmel), all on one structure. The junction's potential comes from a slab of 59 atoms, with about 15 Å or more of each crystal, k-points that span 38 Å or more, a Gaussian smearing of 0.1 eV and no search for lower electronic states. Each crystal's potential comes from a bulk run of its own. The plane waves fade out smoothly around 450 eV in r²SCAN, 360 eV in PBEsol and 570 eV in LAK. The conductance per area, G, is averaged over the electrons' energies at 300 K, with the atoms at rest, and is summed over 904 inequivalent k-points in r²SCAN, which the program refined. With G₁ and G₂ the perfect crystals' ballistic conductances, the specific resistance is 1/G − (1/G₁ + 1/G₂)/2, a formula that takes the arriving electrons' directions to be randomised. 1 fΩ m² is 10⁻¹⁵ Ω m². Those sizes and methods are of the cell with 6.19 guests per nm². The clean boundary has the same cutoffs, in its own repeat.", "structure_found_by": "The clean boundary is flat, ordered and at 0 K. 1,798 trials on interatomic potentials, ranked by the learned potential PET-MAD, proposed its forms. r²SCAN relaxed the best in a periodic bicrystal, whose boundaries are about 13 Å apart, and this is the lowest that ended soundly, or the simplest that ties with it. It was then set between two perfect crystals at r²SCAN's lattice, which were held at the offset of that bicrystal's grains, and r²SCAN relaxed the 20 Å between them again, in a slab with about 7 Å or more of each. At 1.24 guests per nm², a learned potential proposed the guest's sites, r²SCAN relaxed 7 of them, and the lowest sound one was taken. Each denser cell starts from that site in a smaller repeat, with no new search, so it needn't be the lowest form at its coverage, and whether it would form wasn't calculated. Every cell was relaxed as a bicrystal with guests at one of its two boundaries, whose grains could part and slide, and then between perfect crystals as the clean one was. The guests are an ordered array, and not a random one. The dilute guest had no moment over 0.1 μB, so no cell has spin.", "tests": "On 15 ordered grain boundaries in 11 conductors, 25 Å of each crystal in the slab changed the resistance by at most 0.5%. Relaxing a region about 10 Å thicker around each of those boundaries changed its resistance by at most 2%. As a second code, SIESTA with TBtrans repeated 200 of our smaller ordered boundaries in PBEsol, on the same structures and by the same formula. Of those, 95 had a guest, and 183 were drawn at random. It gave no result on 2 more. Our DFT code's whole resistance differed from SIESTA's by a median 1.3%, and by at most 20%. In seven null tests, in which the guest was the host's own atom in a shaken supercell, the resistance came within 1.5% of the clean boundary's, and our margin for a real change is twice that. Without the refined run, what the guests add in the main method moved by a median 0.2% of the clean boundary's resistance, and by at most 3%, in 51 cells of 19 cases. A null test at copper's coherent twin was then 3.6% off, so without that run the margin is 7% at a boundary that reflects under a tenth.", "lab_check": "We found no usable measurement of what a known amount of an impurity adds to a boundary's resistance. On elemental metals' clean boundaries this method missed its lab check, as in earlier studies, since real polycrystals resisted up to several times as much.", "the_dilute_site": {"about": "In r²SCAN, PBEsol and RPBE, on r²SCAN's structures, scaled to each method's lattice, at a fixed length and at 0 K. A negative energy favours the boundary over the guest's lowest site in the bulk. In 20 tests, twice the area moved such an energy by about 0.04 eV on average (3 to 6% of the mean size), and by 0.2 eV at most. The lab check above isn't of these energies.", "sort": "in place of Rh", "distance_from_the_boundary's_plane_A": 0.04, "segregation_energy_eV": {"r²SCAN": -0.6, "PBEsol": -0.69, "RPBE": -0.59}}, "by_coverage": [{"guests_per_nm2": 1.24, "guests'_spacing_along_their_rows_and_between_those_A": [8.5, 9.5], "doubts": ["Some of these results are doubtful; see the notes after them."], "results": {"r²SCAN": {"specific_resistance_fOhm_m2": 0.374, "conductance_per_fOhm_m2": 1.253, "perfect_crystal's_ballistic_conductance_per_fOhm_m2": 2.36, "percent_of_channels_reflected": 46.8, "program's_estimate_of_the_k_sum's_error_in_the_conductance_percent": 0.7}, "PBEsol": {"specific_resistance_fOhm_m2": 0.379, "conductance_per_fOhm_m2": 1.24, "perfect_crystal's_ballistic_conductance_per_fOhm_m2": 2.34, "percent_of_channels_reflected": 47.0, "program's_estimate_of_the_k_sum's_error_in_the_conductance_percent": 0.7}, "LAK": {"specific_resistance_fOhm_m2": 0.37, "conductance_per_fOhm_m2": 1.263, "perfect_crystal's_ballistic_conductance_per_fOhm_m2": 2.37, "percent_of_channels_reflected": 46.7, "program's_estimate_of_the_k_sum's_error_in_the_conductance_percent": 0.7}}, "clean_boundary's_specific_resistance_fOhm_m2": {"r²SCAN": 0.309, "PBEsol": 0.317, "LAK": 0.302}, "added_resistance_fOhm_m2": {"r²SCAN": 0.065, "PBEsol": 0.061, "LAK": 0.068}, "added_as_percent_of_the_clean": {"r²SCAN": 21, "PBEsol": 19, "LAK": 23}, "agreement": "All 3 methods with a value have it raise the resistance, by 19% to 23%.", "in_r²SCAN": {"guest's_neighbours_within_1.25_times_its_shortest_bonds_A": {"Rh": [2.82, 2.82, 2.82, 2.82, 2.83, 2.83, 2.87, 2.87, 2.87, 2.87, 2.9, 2.9]}, "widening_over_the_clean_boundary_A": 0.05, "grains'_slide_from_the_start_A": 0.05, "largest_change_in_a_distance_under_3.5_A_from_the_start_A": 0.02, "guest's_Bader_charge_e": 0.78}, "notes_on_the_results": {"doubts": ["In r²SCAN and PBEsol and LAK this cell or the clean one lacks the second, refined self-consistent run, so their difference is less sure.", "In the transmission's longer slab r²SCAN leaves a force of 0.10 eV/Å on a relaxed atom."]}}, {"guests_per_nm2": 3.1, "guests'_spacing_along_their_rows_and_between_those_A": [4.7, 6.9], "doubts": ["Some of these results are doubtful; see the notes after them."], "results": {"r²SCAN": {"specific_resistance_fOhm_m2": 0.469, "conductance_per_fOhm_m2": 1.119, "perfect_crystal's_ballistic_conductance_per_fOhm_m2": 2.36, "percent_of_channels_reflected": 52.5, "program's_estimate_of_the_k_sum's_error_in_the_conductance_percent": 0.8}, "PBEsol": {"specific_resistance_fOhm_m2": 0.469, "conductance_per_fOhm_m2": 1.116, "perfect_crystal's_ballistic_conductance_per_fOhm_m2": 2.34, "percent_of_channels_reflected": 52.4, "program's_estimate_of_the_k_sum's_error_in_the_conductance_percent": 0.8}, "LAK": {"specific_resistance_fOhm_m2": 0.467, "conductance_per_fOhm_m2": 1.124, "perfect_crystal's_ballistic_conductance_per_fOhm_m2": 2.37, "percent_of_channels_reflected": 52.6, "program's_estimate_of_the_k_sum's_error_in_the_conductance_percent": 0.8}}, "clean_boundary's_specific_resistance_fOhm_m2": {"r²SCAN": 0.309, "PBEsol": 0.317, "LAK": 0.302}, "added_resistance_fOhm_m2": {"r²SCAN": 0.16, "PBEsol": 0.152, "LAK": 0.166}, "added_as_percent_of_the_clean": {"r²SCAN": 52, "PBEsol": 48, "LAK": 55}, "agreement": "All 3 methods with a value have it raise the resistance, by 48% to 55%.", "in_r²SCAN": {"guest's_neighbours_within_1.25_times_its_shortest_bonds_A": {"Rh": [2.81, 2.81, 2.84, 2.84, 2.86, 2.86, 2.86, 2.86, 2.86, 2.86, 2.94, 2.94]}, "widening_over_the_clean_boundary_A": 0.14, "grains'_slide_from_the_start_A": 0.06, "largest_change_in_a_distance_under_3.5_A_from_the_start_A": 0.08, "guest's_Bader_charge_e": 0.76}, "notes_on_the_results": {"doubts": ["In r²SCAN and PBEsol and LAK this cell or the clean one lacks the second, refined self-consistent run, so their difference is less sure.", "In the transmission's longer slab r²SCAN leaves a force of 0.11 eV/Å on a relaxed atom."]}}, {"guests_per_nm2": 6.19, "guests'_spacing_along_their_rows_and_between_those_A": [3.8, 4.3], "doubts": ["Some of these results are doubtful; see the notes after them."], "results": {"r²SCAN": {"specific_resistance_fOhm_m2": 0.631, "conductance_per_fOhm_m2": 0.9477, "perfect_crystal's_ballistic_conductance_per_fOhm_m2": 2.36, "percent_of_channels_reflected": 59.8, "program's_estimate_of_the_k_sum's_error_in_the_conductance_percent": 0.8}, "PBEsol": {"specific_resistance_fOhm_m2": 0.622, "conductance_per_fOhm_m2": 0.9536, "perfect_crystal's_ballistic_conductance_per_fOhm_m2": 2.34, "percent_of_channels_reflected": 59.3, "program's_estimate_of_the_k_sum's_error_in_the_conductance_percent": 0.8}, "LAK": {"specific_resistance_fOhm_m2": 0.637, "conductance_per_fOhm_m2": 0.9449, "perfect_crystal's_ballistic_conductance_per_fOhm_m2": 2.37, "percent_of_channels_reflected": 60.2, "program's_estimate_of_the_k_sum's_error_in_the_conductance_percent": 0.8}}, "clean_boundary's_specific_resistance_fOhm_m2": {"r²SCAN": 0.309, "PBEsol": 0.317, "LAK": 0.302}, "added_resistance_fOhm_m2": {"r²SCAN": 0.322, "PBEsol": 0.305, "LAK": 0.336}, "added_as_percent_of_the_clean": {"r²SCAN": 104, "PBEsol": 96, "LAK": 111}, "agreement": "All 3 methods with a value have it raise the resistance, by 96% to 111%.", "in_r²SCAN": {"guest's_neighbours_within_1.25_times_its_shortest_bonds_A": {"Rh": [2.81, 2.81, 2.86, 2.86, 2.86, 2.86, 2.91, 2.91, 2.91, 2.91, 3.01, 3.01]}, "widening_over_the_clean_boundary_A": 0.29, "grains'_slide_from_the_start_A": 0.05, "largest_change_in_a_distance_under_3.5_A_from_the_start_A": 0.12, "guest's_Bader_charge_e": 0.73}, "notes_on_the_results": {"doubts": ["In r²SCAN and PBEsol and LAK this cell or the clean one lacks the second, refined self-consistent run, so their difference is less sure."]}}], "the_boundary": {"about": "In r²SCAN, for the clean boundary in the periodic bicrystal. A bond joins atoms within 3.24 Å. An atom is disturbed if its neighbours lie, as a root mean square, over a tenth of the shortest bond from their places in either grain.", "lattice_constants_A": [3.801, 3.801, 3.801], "energy_J_m2": 1.457, "excess_volume_A3_per_A2": 0.38, "repeat's_area_A2": 16.1, "the_boundary's_plane_is": "no mirror or glide plane", "disturbed_atoms_per_nm2": 31.0, "net_bonds_missing_per_nm2": 18.6, "shortest_distances_A": {"bicrystal": {"Rh–Rh": 2.37}, "bulk": {"Rh–Rh": 2.69}}}, "structure_at_6.19_guests_per_nm2": {"guest's_place_among_the_atoms_between_counted_from_0": 11, "repeat_in_the_plane_A": [[3.8006, 0.0, 0.0], [-1.9003, 4.2492, 0.0]], "lower_crystal": {"fills_the_heights_below_A": 3.115, "vectors_A": [[-3.8006, 0.0, 0.0], [-1.9003, -4.2492, 0.0], [-1.9003, -1.6997, 0.8498]], "atoms_A": [["Rh", 0.948, 3.501, 6.94]]}, "atoms_between_A": [["Rh", 0.948, 1.81, 3.535], ["Rh", 2.848, 0.103, 4.389], ["Rh", -0.953, 2.65, 5.242], ["Rh", 0.948, 0.959, 6.085], ["Rh", 0.948, 3.512, 6.916], ["Rh", 2.848, 1.809, 7.797], ["Rh", 0.948, 0.111, 8.634], ["Rh", 0.948, 2.663, 9.463], ["Rh", 2.848, 0.953, 10.358], ["Rh", -0.952, 3.468, 11.185], ["Rh", 0.948, 1.779, 11.979], ["Sn", 2.848, 0.046, 13.224], ["Rh", 0.948, 1.776, 14.47], ["Rh", -0.952, 3.466, 15.264], ["Rh", 2.848, 0.95, 16.091], ["Rh", 0.948, 2.66, 16.985], ["Rh", 0.948, 0.108, 17.815], ["Rh", 2.848, 1.806, 18.652], ["Rh", 0.948, 3.508, 19.533], ["Rh", 0.948, 0.955, 20.364], ["Rh", -0.952, 2.646, 21.207], ["Rh", 2.848, 0.099, 22.06], ["Rh", 0.948, 1.805, 22.914]], "upper_crystal": {"fills_the_heights_above_A": 23.334, "vectors_A": [[3.8006, 0.0, 0.0], [1.9003, 4.2492, 0.0], [1.9003, 1.6997, 0.8498]], "atoms_A": [["Rh", 0.948, 0.946, 20.359]]}}, "run_times": ["r²SCAN relaxation between two leads, in our DFT code, 2 runs (39 atoms): 35 to 91 s each on 16 vCPUs (AMD EPYC).", "r²SCAN relaxation of a bicrystal and its third vector, in our DFT code (150 atoms): 200 s on 32 vCPUs (AMD EPYC).", "r²SCAN relaxation of a bicrystal and its third vector, in our DFT code (150 atoms): 17 s on one H200.", "r²SCAN relaxation between two leads, in our DFT code, 2 runs (78 to 195 atoms): 397 to 527 s each on 32 vCPUs (AMD EPYC, Intel Xeon).", "r²SCAN transmission in our DFT code (295 atoms): 426 s on one H100.", "PBEsol transmission in our DFT code (295 atoms): 352 s on one H100.", "LAK transmission in our DFT code (295 atoms): 545 s on one H100.", "r²SCAN transmission in our DFT code, 2 runs (59 atoms): 372 to 635 s each on 16 vCPUs (AMD EPYC).", "PBEsol transmission in our DFT code, 2 runs (59 atoms): 280 to 780 s each on 16 vCPUs (AMD EPYC).", "LAK transmission in our DFT code, 2 runs (59 atoms): 400 to 822 s each on 16 vCPUs (AMD EPYC).", "r²SCAN relaxation of a bicrystal and its third vector, in our DFT code, 4 runs (30 to 60 atoms): 33 to 129 s each on 16 vCPUs (AMD EPYC, Intel Xeon).", "r²SCAN transmission in our DFT code (118 atoms): 2,138 s on 32 vCPUs (Intel Xeon).", "PBEsol transmission in our DFT code (118 atoms): 582 s on 32 vCPUs (AMD EPYC).", "LAK transmission in our DFT code (118 atoms): 1,433 s on 32 vCPUs (AMD EPYC)."]}